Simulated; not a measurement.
{"material": "amorphous B₂Hf₂O₇ on 4H-SiC", "family": "amorphous insulators on GaN and silicon carbide", "design": {"channel": "4H-SiC", "host": "Hf", "guest": "B", "share": 0.5, "nitrogen": 0}, "what": "one periodic stack of amorphous B₂Hf₂O₇ and 4H-SiC(0001), with two interfaces", "formula": "Hf18B18C120H24O75Si120", "method": "Quenched from the melt with the learned potential PET-MAD, and partly relaxed in r²SCAN with the channel's inner planes held. The barriers use this stack's line-up, HSE06 edges for the channel, and dielectric-dependent PBE0 edges for the vibrating glass. The channel is two mirrored halves, whose backs are capped with hydrogen and face each other across a gap.", "check_against_measurements": {"summary": "Barriers for holes were compared with 18 photoemission values from three groups, mostly of simple oxides on GaN. A change of insulator within one group's values was 0.63 eV off, against 1.03 eV for predicting no change, but among the metal oxides alone it was hardly better than predicting no change. Barriers for electrons failed the same check (1.6 eV off, no better than no change), and oxynitrides, the interface's own dipole and the other properties are unchecked.", "properties": {"barrier for holes": {"bar": "missed, with an error in a change of 0.63 eV, where 0.5 was allowed and predicting no change gives 1.03", "least_change_taken_as_resolved": "0.65 eV"}}, "failed": {"barrier for electrons": "an error in a change of 1.63 eV, against a bar of 0.50 and 1.60 for predicting no change"}}, "known_limit": "Against 12 measured cases on GaN and SiC, ten of this method's conduction edges were within about 0.8 eV, as often high as low. MgO's was about 3 eV too low, and that of an oxide of Al and Ti 1.5 eV too high. So a change in the barrier for electrons between insulators was no better than predicting none.", "caveats": ["By our own rule, a cell is partly crystallised if its cations' strongest Bragg peak is over half a perfect crystal's. Glassy ones have 0.15 to 0.4 of it, and some lie between.", "The hybrid's gaps of these glasses can miss those of real films by about 2 eV either way. Silica's is 9.9 eV against a measured 8.9 (Afanas'ev and Stesmans, 2000), and MgO's barriers on GaN are 2.3 eV for holes and 0.1 for electrons, against a measured 1.2 and 2.8 (Supardan and colleagues, 2019)."], "against_photoemission": "This very pair wasn't compared. In the check's Al₂Hf₂O₇ on 4H-SiC, the insulator's conduction edge over the channel's valence edge is 0.24 eV below one group's measured value, and the barrier for holes is 1.01 eV above one group's measured value. In the check's HfO₂ on 4H-SiC, the insulator's conduction edge over the channel's valence edge is 0.23 eV above one group's measured value, and the barrier for holes is 0.57 eV above one group's measured value. This design may miss by another amount.", "quench_ps": 13.8, "partly_crystallised": false, "strongest_bragg_peak_of_the_cations": 0.157, "barriers_ev": {"electrons": 1.154, "holes": 3.031}, "r2scan_gap_at_one_k_point_ev": 2.665, "largest_force_left_ev_angstrom": 0.103, "structure_from_learned_potential": {"lattice_angstrom": [[9.228, 5.328, 0.0], [-9.228, 5.328, 0.0], [0.0, 0.0, 44.911]], "sites_fractional": [["Si", 0.0008, 0.4997, 0.6114], ["Si", 0.1677, 0.8343, 0.6099], ["Si", 0.9947, 0.0013, 0.6086], ["Si", 0.1666, 0.3312, 0.6102], ["Si", 0.3321, 0.6691, 0.6099], ["Si", 0.3266, 0.1701, 0.6107], ["Si", 0.5062, 0.5009, 0.6095], ["Si", 0.6642, 0.828, 0.6087], ["Si", 0.4967, 0.9975, 0.6105], ["Si", 0.663, 0.3362, 0.6117], ["Si", 0.8351, 0.6702, 0.6103], ["Si", 0.8347, 0.1617, 0.6106], ["C", 0.1652, 0.6664, 0.5957], ["C", 0.3329, 0.0041, 0.5967], ["C", 0.163, 0.1666, 0.595], ["C", 0.3351, 0.5018, 0.5981], ["C", 0.4981, 0.8329, 0.5957], ["C", 0.4969, 0.3311, 0.5959], ["C", 0.6679, 0.6648, 0.5944], ["C", 0.8289, 0.9971, 0.5944], ["C", 0.6665, 0.1675, 0.5992], ["C", 0.8334, 0.4998, 0.5974], ["C", 0.0027, 0.8365, 0.5967], ["C", 1.0, 0.3324, 0.597], ["Si", 0.1662, 0.6665, 0.5541], ["Si", 0.3332, 0.001, 0.5544], ["Si", 0.166, 0.1667, 0.5537], ["Si", 0.3338, 0.5008, 0.5546], ["Si", 0.4994, 0.8332, 0.5539], ["Si", 0.4996, 0.3327, 0.5542], ["Si", 0.667, 0.6661, 0.5535], ["Si", 0.8325, 0.9996, 0.5535], ["Si", 0.6665, 0.1668, 0.5551], ["Si", 0.8332, 0.4999, 0.5549], ["Si", 0.0006, 0.8338, 0.5543], ["Si", 1.0, 0.333, 0.5546], ["C", 0.1667, 0.5, 0.5402], ["C", 0.3333, 0.8333, 0.5402], ["C", 0.1667, 1.0, 0.5402], ["C", 0.3333, 0.3333, 0.5402], ["C", 0.5, 0.6667, 0.5402], ["C", 0.5, 0.1667, 0.5402], ["C", 0.6667, 0.5, 0.5402], ["C", 0.8333, 0.8333, 0.5402], ["C", 0.6667, 1.0, 0.5402], ["C", 0.8333, 0.3333, 0.5402], ["C", 0.0, 0.6667, 0.5402], ["C", 0.0, 0.1667, 0.5402], ["Si", 0.1667, 0.5, 0.4981], ["Si", 0.3333, 0.8333, 0.4981], ["Si", 0.1667, 1.0, 0.4981], ["Si", 0.3333, 0.3333, 0.4981], ["Si", 0.5, 0.6667, 0.4981], ["Si", 0.5, 0.1667, 0.4981], ["Si", 0.6667, 0.5, 0.4981], ["Si", 0.8333, 0.8333, 0.4981], ["Si", 0.6667, 1.0, 0.4981], ["Si", 0.8333, 0.3333, 0.4981], ["Si", 0.0, 0.6667, 0.4981], ["Si", 0.0, 0.1667, 0.4981], ["C", 0.1667, 0.6667, 0.484], ["C", 0.3333, 0.0, 0.484], ["C", 0.1667, 0.1667, 0.484], ["C", 0.3333, 0.5, 0.484], ["C", 0.5, 0.8333, 0.484], ["C", 0.5, 0.3333, 0.484], ["C", 0.6667, 0.6667, 0.484], ["C", 0.8333, 0.0, 0.484], ["C", 0.6667, 0.1667, 0.484], ["C", 0.8333, 0.5, 0.484], ["C", 0.0, 0.8333, 0.484], ["C", 0.0, 0.3333, 0.484], ["Si", 0.1667, 0.6667, 0.442], ["Si", 0.3333, 0.0, 0.442], ["Si", 0.1667, 0.1667, 0.442], ["Si", 0.3333, 0.5, 0.442], ["Si", 0.5, 0.8333, 0.442], ["Si", 0.5, 0.3333, 0.442], ["Si", 0.6667, 0.6667, 0.442], ["Si", 0.8333, 0.0, 0.442], ["Si", 0.6667, 0.1667, 0.442], ["Si", 0.8333, 0.5, 0.442], ["Si", 0.0, 0.8333, 0.442], ["Si", 0.0, 0.3333, 0.442], ["C", 1.0, 0.5, 0.4281], ["C", 0.1667, 0.8333, 0.4281], ["C", 0.0, 0.0, 0.4281], ["C", 0.1667, 0.3333, 0.4281], ["C", 0.3333, 0.6667, 0.4281], ["C", 0.3333, 0.1667, 0.4281], ["C", 0.5, 0.5, 0.4281], ["C", 0.6667, 0.8333, 0.4281], ["C", 0.5, 1.0, 0.4281], ["C", 0.6667, 0.3333, 0.4281], ["C", 0.8333, 0.6667, 0.4281], ["C", 0.8333, 0.1667, 0.4281], ["Si", 1.0, 0.5, 0.3859], ["Si", 0.1667, 0.8333, 0.3859], ["Si", 0.0, 0.0, 0.3859], ["Si", 0.1667, 0.3333, 0.3859], ["Si", 0.3333, 0.6667, 0.3859], ["Si", 0.3333, 0.1667, 0.3859], ["Si", 0.5, 0.5, 0.3859], ["Si", 0.6667, 0.8333, 0.3859], ["Si", 0.5, 1.0, 0.3859], ["Si", 0.6667, 0.3333, 0.3859], ["Si", 0.8333, 0.6667, 0.3859], ["Si", 0.8333, 0.1667, 0.3859], ["C", 0.1667, 0.6667, 0.3719], ["C", 0.3333, 0.0, 0.3719], ["C", 0.1667, 0.1667, 0.3719], ["C", 0.3333, 0.5, 0.3719], ["C", 0.5, 0.8333, 0.3719], ["C", 0.5, 0.3333, 0.3719], ["C", 0.6667, 0.6667, 0.3719], ["C", 0.8333, 0.0, 0.3719], ["C", 0.6667, 0.1667, 0.3719], ["C", 0.8333, 0.5, 0.3719], ["C", 0.0, 0.8333, 0.3719], ["C", 0.0, 0.3333, 0.3719], ["H", 0.1667, 0.6667, 0.3481], ["H", 0.3333, 0.0, 0.3481], ["H", 0.1667, 0.1667, 0.3481], ["H", 0.3333, 0.5, 0.3481], ["H", 0.5, 0.8333, 0.3481], ["H", 0.5, 0.3333, 0.3481], ["H", 0.6667, 0.6667, 0.3481], ["H", 0.8333, 0.0, 0.3481], ["H", 0.6667, 0.1667, 0.3481], ["H", 0.8333, 0.5, 0.3481], ["H", 0.0, 0.8333, 0.3481], ["H", 0.0, 0.3333, 0.3481], ["Si", 0.9974, 0.4974, 0.0004], ["Si", 0.1648, 0.8317, 0.9999], ["Si", 0.0015, 0.0005, 0.9992], ["Si", 0.1657, 0.3335, 0.0004], ["Si", 0.3333, 0.6676, 0.9994], ["Si", 0.3328, 0.1676, 0.9992], ["Si", 0.4996, 0.5013, 0.9996], ["Si", 0.6631, 0.8334, 0.0], ["Si", 0.4974, 0.9983, 0.9998], ["Si", 0.6658, 0.3361, 0.0008], ["Si", 0.8318, 0.6689, 0.9988], ["Si", 0.8299, 0.1659, 0.9992], ["C", 0.1656, 0.6652, 0.0133], ["C", 0.3316, 0.9998, 0.0137], ["C", 0.1666, 0.1674, 0.0139], ["C", 0.3335, 0.5015, 0.0137], ["C", 0.4979, 0.8326, 0.0141], ["C", 0.4981, 0.3342, 0.0135], ["C", 0.6659, 0.6678, 0.014], ["C", 0.8325, 0.9999, 0.0126], ["C", 0.664, 0.1663, 0.0138], ["C", 0.8339, 0.5032, 0.0138], ["C", 0.9986, 0.8326, 0.0136], ["C", 0.9971, 0.3313, 0.0142], ["Si", 0.1665, 0.6664, 0.0558], ["Si", 0.333, 0.0001, 0.0558], ["Si", 0.1667, 0.1666, 0.0558], ["Si", 0.3337, 0.5006, 0.0558], ["Si", 0.4995, 0.8329, 0.056], ["Si", 0.4993, 0.3334, 0.0558], ["Si", 0.6667, 0.6669, 0.0559], ["Si", 0.8334, 0.0001, 0.0554], ["Si", 0.6662, 0.1665, 0.0558], ["Si", 0.8337, 0.5011, 0.0559], ["Si", 0.9996, 0.833, 0.0557], ["Si", 0.9992, 0.3327, 0.056], ["C", 0.1667, 0.5, 0.07], ["C", 0.3333, 0.8333, 0.07], ["C", 0.1667, 1.0, 0.07], ["C", 0.3333, 0.3333, 0.07], ["C", 0.5, 0.6667, 0.07], ["C", 0.5, 0.1667, 0.07], ["C", 0.6667, 0.5, 0.07], ["C", 0.8333, 0.8333, 0.07], ["C", 0.6667, 1.0, 0.07], ["C", 0.8333, 0.3333, 0.07], ["C", 0.0, 0.6667, 0.07], ["C", 0.0, 0.1667, 0.07], ["Si", 0.1667, 0.5, 0.1121], ["Si", 0.3333, 0.8333, 0.1121], ["Si", 0.1667, 1.0, 0.1121], ["Si", 0.3333, 0.3333, 0.1121], ["Si", 0.5, 0.6667, 0.1121], ["Si", 0.5, 0.1667, 0.1121], ["Si", 0.6667, 0.5, 0.1121], ["Si", 0.8333, 0.8333, 0.1121], ["Si", 0.6667, 1.0, 0.1121], ["Si", 0.8333, 0.3333, 0.1121], ["Si", 0.0, 0.6667, 0.1121], ["Si", 0.0, 0.1667, 0.1121], ["C", 0.1667, 0.6667, 0.1262], ["C", 0.3333, 0.0, 0.1262], ["C", 0.1667, 0.1667, 0.1262], ["C", 0.3333, 0.5, 0.1262], ["C", 0.5, 0.8333, 0.1262], ["C", 0.5, 0.3333, 0.1262], ["C", 0.6667, 0.6667, 0.1262], ["C", 0.8333, 0.0, 0.1262], ["C", 0.6667, 0.1667, 0.1262], ["C", 0.8333, 0.5, 0.1262], ["C", 0.0, 0.8333, 0.1262], ["C", 0.0, 0.3333, 0.1262], ["Si", 0.1667, 0.6667, 0.1682], ["Si", 0.3333, 0.0, 0.1682], ["Si", 0.1667, 0.1667, 0.1682], ["Si", 0.3333, 0.5, 0.1682], ["Si", 0.5, 0.8333, 0.1682], ["Si", 0.5, 0.3333, 0.1682], ["Si", 0.6667, 0.6667, 0.1682], ["Si", 0.8333, 0.0, 0.1682], ["Si", 0.6667, 0.1667, 0.1682], ["Si", 0.8333, 0.5, 0.1682], ["Si", 0.0, 0.8333, 0.1682], ["Si", 0.0, 0.3333, 0.1682], ["C", 1.0, 0.5, 0.1821], ["C", 0.1667, 0.8333, 0.1821], ["C", 0.0, 0.0, 0.1821], ["C", 0.1667, 0.3333, 0.1821], ["C", 0.3333, 0.6667, 0.1821], ["C", 0.3333, 0.1667, 0.1821], ["C", 0.5, 0.5, 0.1821], ["C", 0.6667, 0.8333, 0.1821], ["C", 0.5, 1.0, 0.1821], ["C", 0.6667, 0.3333, 0.1821], ["C", 0.8333, 0.6667, 0.1821], ["C", 0.8333, 0.1667, 0.1821], ["Si", 1.0, 0.5, 0.2243], ["Si", 0.1667, 0.8333, 0.2243], ["Si", 0.0, 0.0, 0.2243], ["Si", 0.1667, 0.3333, 0.2243], ["Si", 0.3333, 0.6667, 0.2243], ["Si", 0.3333, 0.1667, 0.2243], ["Si", 0.5, 0.5, 0.2243], ["Si", 0.6667, 0.8333, 0.2243], ["Si", 0.5, 1.0, 0.2243], ["Si", 0.6667, 0.3333, 0.2243], ["Si", 0.8333, 0.6667, 0.2243], ["Si", 0.8333, 0.1667, 0.2243], ["C", 0.1667, 0.6667, 0.2383], ["C", 0.3333, 0.0, 0.2383], ["C", 0.1667, 0.1667, 0.2383], ["C", 0.3333, 0.5, 0.2383], ["C", 0.5, 0.8333, 0.2383], ["C", 0.5, 0.3333, 0.2383], ["C", 0.6667, 0.6667, 0.2383], ["C", 0.8333, 0.0, 0.2383], ["C", 0.6667, 0.1667, 0.2383], ["C", 0.8333, 0.5, 0.2383], ["C", 0.0, 0.8333, 0.2383], ["C", 0.0, 0.3333, 0.2383], ["H", 0.1667, 0.6667, 0.2621], ["H", 0.3333, 0.0, 0.2621], ["H", 0.1667, 0.1667, 0.2621], ["H", 0.3333, 0.5, 0.2621], ["H", 0.5, 0.8333, 0.2621], ["H", 0.5, 0.3333, 0.2621], ["H", 0.6667, 0.6667, 0.2621], ["H", 0.8333, 0.0, 0.2621], ["H", 0.6667, 0.1667, 0.2621], ["H", 0.8333, 0.5, 0.2621], ["H", 0.0, 0.8333, 0.2621], ["H", 0.0, 0.3333, 0.2621], ["O", 0.3264, 0.1606, 0.9626], ["O", 0.8013, 0.8876, 0.9051], ["O", 0.6292, 0.9677, 0.9085], ["B", 0.1878, 0.1788, 0.7835], ["Hf", 0.1359, 0.6735, 0.7549], ["Hf", 0.137, 0.5184, 0.6835], ["O", 0.1829, 0.2015, 0.691], ["O", 0.6538, 0.5065, 0.6883], ["B", 0.5183, 0.6098, 0.8853], ["B", 0.761, 0.6451, 0.87], ["Hf", 0.7241, 0.7212, 0.6772], ["O", 0.2837, 0.2521, 0.7599], ["O", 0.1635, 0.8332, 0.9632], ["O", 0.4886, 0.6646, 0.9096], ["O", 0.1834, 0.0656, 0.7982], ["O", 0.436, 0.1599, 0.8026], ["O", 0.9258, 0.5547, 0.7413], ["O", 0.3224, 0.696, 0.6476], ["O", 0.7404, 0.5745, 0.8434], ["Hf", 0.1367, 0.2801, 0.7271], ["B", 0.7286, 0.6316, 0.8168], ["O", 0.9755, 0.4057, 0.9105], ["O", 0.8398, 0.6861, 0.6457], ["B", 0.9231, 0.8795, 0.895], ["B", 0.7646, 0.9991, 0.9006], ["B", 0.8814, 0.0438, 0.6592], ["O", 0.0723, 0.8164, 0.7598], ["O", 0.8911, 0.7593, 0.8773], ["O", 0.7174, 0.7549, 0.8186], ["O", 0.8204, 0.1708, 0.9626], ["O", 0.8838, 0.3164, 0.78], ["O", 0.1362, 0.5662, 0.8616], ["Hf", 0.6561, 0.6748, 0.9394], ["Hf", 0.1621, 0.4886, 0.9371], ["B", 0.6962, 0.8231, 0.7946], ["O", 0.1761, 0.3224, 0.6471], ["O", 0.1873, 0.4799, 0.7565], ["O", 0.0915, 0.6002, 0.7989], ["Hf", 0.7582, 0.9591, 0.7275], ["O", 0.863, 0.1261, 0.8874], ["B", 0.2404, 0.3019, 0.8832], ["O", 0.9637, 0.1051, 0.7375], ["O", 0.6478, 0.8242, 0.9631], ["O", 0.2001, 0.8323, 0.6464], ["O", 0.3493, 0.7894, 0.7816], ["O", 0.9257, 0.317, 0.8304], ["O", 0.6469, 0.598, 0.8907], ["Hf", 0.4647, 0.1698, 0.8912], ["O", 0.3063, 0.5526, 0.8177], ["O", 0.0183, 0.9993, 0.9632], ["O", 0.9942, 0.4837, 0.9632], ["Hf", 0.1104, 0.4129, 0.7974], ["O", 0.2858, 0.4751, 0.6993], ["O", 0.3405, 0.2614, 0.8896], ["O", 0.5333, 0.8477, 0.7473], ["O", 0.8177, 0.6743, 0.962], ["O", 0.5302, 0.4982, 0.6457], ["Hf", 0.4382, 0.8538, 0.9288], ["O", 0.5117, 0.1378, 0.851], ["B", 0.2385, 0.6724, 0.88], ["O", 0.8282, 0.9761, 0.6851], ["O", 0.6801, 0.2366, 0.8107], ["O", 0.9796, 0.0135, 0.6447], ["Hf", 0.7995, 0.3124, 0.9382], ["Hf", 0.8641, 0.708, 0.7536], ["B", 0.2208, 0.2332, 0.6624], ["O", 0.3275, 0.6688, 0.962], ["O", 0.6578, 0.2767, 0.9062], ["O", 0.5, 0.5414, 0.7503], ["Hf", 0.506, 0.3915, 0.7732], ["Hf", 0.0121, 0.3225, 0.8732], ["O", 0.4913, 0.9805, 0.9637], ["O", 0.8351, 0.7777, 0.7164], ["O", 0.5778, 0.7506, 0.7014], ["O", 0.6778, 0.3502, 0.9649], ["B", 0.4927, 0.8392, 0.7758], ["O", 0.1685, 0.3482, 0.9644], ["O", 0.0961, 0.2247, 0.7913], ["O", 0.6615, 0.8112, 0.6438], ["O", 0.3513, 0.7876, 0.8659], ["O", 0.3028, 0.1856, 0.6467], ["O", 0.0595, 0.9701, 0.9024], ["O", 0.9973, 0.365, 0.7101], ["O", 0.1632, 0.2765, 0.8571], ["B", 0.545, 0.177, 0.8227], ["O", 0.2307, 0.6824, 0.7143], ["O", 0.4595, 0.9573, 0.6465], ["O", 0.1974, 0.3756, 0.9031], ["O", 0.4521, 0.4418, 0.8143], ["B", 0.8234, 0.2866, 0.8085], ["O", 0.6302, 0.3383, 0.7496], ["Hf", 0.7993, 0.3214, 0.7388], ["B", 0.2913, 0.044, 0.8076], ["B", 0.4054, 0.5167, 0.8302], ["O", 0.588, 0.8591, 0.7987], ["O", 0.5103, 0.5147, 0.963], ["B", 0.6103, 0.4449, 0.6617], ["O", 0.8442, 0.1395, 0.6466], ["O", 0.7276, 0.571, 0.7897], ["O", 0.2638, 0.92, 0.8208], ["O", 0.4484, 0.5688, 0.8591], ["O", 0.2373, 0.6762, 0.9105], ["O", 0.7173, 0.1206, 0.7271], ["O", 0.771, 0.8439, 0.7688], ["B", 0.3289, 0.8327, 0.6496], ["Hf", 0.2633, 0.7358, 0.8252], ["O", 0.6481, 0.3515, 0.6481], ["Hf", 0.4158, 0.6379, 0.727], ["Hf", 0.1749, 0.9943, 0.9399], ["O", 0.0186, 0.4999, 0.6473], ["O", 0.3536, 0.9858, 0.9136]]}, "structure_after_r2scan": {"lattice_angstrom": [[9.228, 5.328, 0.0], [-9.228, 5.328, 0.0], [0.0, 0.0, 44.911]], "sites_fractional": [["Si", 0.0014, 0.4985, 0.6115], ["Si", 0.1682, 0.8337, 0.61], ["Si", 0.9955, 0.0008, 0.6085], ["Si", 0.1668, 0.3311, 0.6103], ["Si", 0.3329, 0.6684, 0.6099], ["Si", 0.3275, 0.1697, 0.6105], ["Si", 0.5069, 0.5006, 0.6096], ["Si", 0.6658, 0.828, 0.6089], ["Si", 0.4974, 0.997, 0.6107], ["Si", 0.6635, 0.3355, 0.6114], ["Si", 0.8366, 0.669, 0.61], ["Si", 0.8348, 0.1612, 0.6107], ["C", 0.1656, 0.6656, 0.5959], ["C", 0.3335, 0.0038, 0.5969], ["C", 0.1634, 0.1664, 0.5952], ["C", 0.3356, 0.5012, 0.5983], ["C", 0.4994, 0.8326, 0.5959], ["C", 0.4974, 0.3309, 0.5959], ["C", 0.6687, 0.6646, 0.5947], ["C", 0.8295, 0.997, 0.5945], ["C", 0.6668, 0.1668, 0.5995], ["C", 0.8342, 0.4987, 0.5974], ["C", 0.0034, 0.8361, 0.5967], ["C", 0.0001, 0.3316, 0.5972], ["Si", 0.1661, 0.6663, 0.5541], ["Si", 0.3333, 0.0011, 0.5545], ["Si", 0.1659, 0.1665, 0.5537], ["Si", 0.3339, 0.5006, 0.5546], ["Si", 0.4997, 0.833, 0.5541], ["Si", 0.4996, 0.3328, 0.5541], ["Si", 0.6671, 0.666, 0.5536], ["Si", 0.8326, 0.9994, 0.5535], ["Si", 0.6665, 0.1665, 0.5551], ["Si", 0.8334, 0.4996, 0.5548], ["Si", 0.001, 0.8339, 0.5542], ["Si", 0.9999, 0.3327, 0.5546], ["C", 0.1667, 0.5, 0.5402], ["C", 0.3333, 0.8333, 0.5402], ["C", 0.1667, 1.0, 0.5402], ["C", 0.3333, 0.3333, 0.5402], ["C", 0.5, 0.6667, 0.5402], ["C", 0.5, 0.1667, 0.5402], ["C", 0.6667, 0.5, 0.5402], ["C", 0.8333, 0.8333, 0.5402], ["C", 0.6667, 1.0, 0.5402], ["C", 0.8333, 0.3333, 0.5402], ["C", 0.0, 0.6667, 0.5402], ["C", 0.0, 0.1667, 0.5402], ["Si", 0.1667, 0.5, 0.4981], ["Si", 0.3333, 0.8333, 0.4981], ["Si", 0.1667, 1.0, 0.4981], ["Si", 0.3333, 0.3333, 0.4981], ["Si", 0.5, 0.6667, 0.4981], ["Si", 0.5, 0.1667, 0.4981], ["Si", 0.6667, 0.5, 0.4981], ["Si", 0.8333, 0.8333, 0.4981], ["Si", 0.6667, 1.0, 0.4981], ["Si", 0.8333, 0.3333, 0.4981], ["Si", 0.0, 0.6667, 0.4981], ["Si", 0.0, 0.1667, 0.4981], ["C", 0.1667, 0.6667, 0.484], ["C", 0.3333, 0.0, 0.484], ["C", 0.1667, 0.1667, 0.484], ["C", 0.3333, 0.5, 0.484], ["C", 0.5, 0.8333, 0.484], ["C", 0.5, 0.3333, 0.484], ["C", 0.6667, 0.6667, 0.484], ["C", 0.8333, 0.0, 0.484], ["C", 0.6667, 0.1667, 0.484], ["C", 0.8333, 0.5, 0.484], ["C", 0.0, 0.8333, 0.484], ["C", 0.0, 0.3333, 0.484], ["Si", 0.1667, 0.6667, 0.442], ["Si", 0.3333, 0.0, 0.442], ["Si", 0.1667, 0.1667, 0.442], ["Si", 0.3333, 0.5, 0.442], ["Si", 0.5, 0.8333, 0.442], ["Si", 0.5, 0.3333, 0.442], ["Si", 0.6667, 0.6667, 0.442], ["Si", 0.8333, 0.0, 0.442], ["Si", 0.6667, 0.1667, 0.442], ["Si", 0.8333, 0.5, 0.442], ["Si", 0.0, 0.8333, 0.442], ["Si", 0.0, 0.3333, 0.442], ["C", 1.0, 0.5, 0.4281], ["C", 0.1667, 0.8333, 0.4281], ["C", 0.0, 0.0, 0.4281], ["C", 0.1667, 0.3333, 0.4281], ["C", 0.3333, 0.6667, 0.4281], ["C", 0.3333, 0.1667, 0.4281], ["C", 0.5, 0.5, 0.4281], ["C", 0.6667, 0.8333, 0.4281], ["C", 0.5, 1.0, 0.4281], ["C", 0.6667, 0.3333, 0.4281], ["C", 0.8333, 0.6667, 0.4281], ["C", 0.8333, 0.1667, 0.4281], ["Si", 1.0, 0.5, 0.3859], ["Si", 0.1667, 0.8333, 0.3859], ["Si", 0.0, 0.0, 0.3859], ["Si", 0.1667, 0.3333, 0.3859], ["Si", 0.3333, 0.6667, 0.3859], ["Si", 0.3333, 0.1667, 0.3859], ["Si", 0.5, 0.5, 0.3859], ["Si", 0.6667, 0.8333, 0.3859], ["Si", 0.5, 1.0, 0.3859], ["Si", 0.6667, 0.3333, 0.3859], ["Si", 0.8333, 0.6667, 0.3859], ["Si", 0.8333, 0.1667, 0.3859], ["C", 0.1667, 0.6667, 0.3719], ["C", 0.3333, 0.0, 0.3719], ["C", 0.1667, 0.1667, 0.3719], ["C", 0.3333, 0.5, 0.3719], ["C", 0.5, 0.8333, 0.3719], ["C", 0.5, 0.3333, 0.3719], ["C", 0.6667, 0.6667, 0.3719], ["C", 0.8333, 0.0, 0.3719], ["C", 0.6667, 0.1667, 0.3719], ["C", 0.8333, 0.5, 0.3719], ["C", 0.0, 0.8333, 0.3719], ["C", 0.0, 0.3333, 0.3719], ["H", 0.1667, 0.6667, 0.3481], ["H", 0.3333, 0.0, 0.3481], ["H", 0.1667, 0.1667, 0.3481], ["H", 0.3333, 0.5, 0.3481], ["H", 0.5, 0.8333, 0.3481], ["H", 0.5, 0.3333, 0.3481], ["H", 0.6667, 0.6667, 0.3481], ["H", 0.8333, 0.0, 0.3481], ["H", 0.6667, 0.1667, 0.3481], ["H", 0.8333, 0.5, 0.3481], ["H", 0.0, 0.8333, 0.3481], ["H", 0.0, 0.3333, 0.3481], ["Si", 0.9982, 0.4977, 0.0007], ["Si", 0.1656, 0.8323, 0.0002], ["Si", 0.0027, 0.0006, 0.9995], ["Si", 0.1664, 0.334, 0.0008], ["Si", 0.3341, 0.6678, 0.9999], ["Si", 0.3337, 0.1677, 0.9997], ["Si", 0.5005, 0.5011, 0.9998], ["Si", 0.6638, 0.833, 0.0002], ["Si", 0.4983, 0.9985, 0.0004], ["Si", 0.667, 0.3356, 0.001], ["Si", 0.8329, 0.6688, 0.9993], ["Si", 0.831, 0.1661, 0.9995], ["C", 0.1661, 0.6655, 0.0134], ["C", 0.3326, 0.9999, 0.0139], ["C", 0.1673, 0.1679, 0.014], ["C", 0.3343, 0.5016, 0.0138], ["C", 0.4989, 0.8329, 0.0143], ["C", 0.4994, 0.3342, 0.0136], ["C", 0.6666, 0.6677, 0.0141], ["C", 0.8334, 0.9998, 0.0126], ["C", 0.665, 0.1663, 0.0139], ["C", 0.8346, 0.5029, 0.0139], ["C", 0.9995, 0.8328, 0.0139], ["C", 0.9979, 0.3315, 0.0144], ["Si", 0.1665, 0.6664, 0.0559], ["Si", 0.3332, 0.0001, 0.0559], ["Si", 0.1668, 0.1667, 0.0559], ["Si", 0.3339, 0.5005, 0.0559], ["Si", 0.4996, 0.8328, 0.0562], ["Si", 0.4995, 0.3333, 0.0559], ["Si", 0.6667, 0.6668, 0.056], ["Si", 0.8335, 0.9999, 0.0555], ["Si", 0.6662, 0.1664, 0.0559], ["Si", 0.8339, 0.501, 0.056], ["Si", 0.9997, 0.8329, 0.0558], ["Si", 0.9992, 0.3326, 0.0561], ["C", 0.1667, 0.5, 0.07], ["C", 0.3333, 0.8333, 0.07], ["C", 0.1667, 1.0, 0.07], ["C", 0.3333, 0.3333, 0.07], ["C", 0.5, 0.6667, 0.07], ["C", 0.5, 0.1667, 0.07], ["C", 0.6667, 0.5, 0.07], ["C", 0.8333, 0.8333, 0.07], ["C", 0.6667, 1.0, 0.07], ["C", 0.8333, 0.3333, 0.07], ["C", 0.0, 0.6667, 0.07], ["C", 0.0, 0.1667, 0.07], ["Si", 0.1667, 0.5, 0.1121], ["Si", 0.3333, 0.8333, 0.1121], ["Si", 0.1667, 1.0, 0.1121], ["Si", 0.3333, 0.3333, 0.1121], ["Si", 0.5, 0.6667, 0.1121], ["Si", 0.5, 0.1667, 0.1121], ["Si", 0.6667, 0.5, 0.1121], ["Si", 0.8333, 0.8333, 0.1121], ["Si", 0.6667, 1.0, 0.1121], ["Si", 0.8333, 0.3333, 0.1121], ["Si", 0.0, 0.6667, 0.1121], ["Si", 0.0, 0.1667, 0.1121], ["C", 0.1667, 0.6667, 0.1262], ["C", 0.3333, 0.0, 0.1262], ["C", 0.1667, 0.1667, 0.1262], ["C", 0.3333, 0.5, 0.1262], ["C", 0.5, 0.8333, 0.1262], ["C", 0.5, 0.3333, 0.1262], ["C", 0.6667, 0.6667, 0.1262], ["C", 0.8333, 0.0, 0.1262], ["C", 0.6667, 0.1667, 0.1262], ["C", 0.8333, 0.5, 0.1262], ["C", 0.0, 0.8333, 0.1262], ["C", 0.0, 0.3333, 0.1262], ["Si", 0.1667, 0.6667, 0.1682], ["Si", 0.3333, 0.0, 0.1682], ["Si", 0.1667, 0.1667, 0.1682], ["Si", 0.3333, 0.5, 0.1682], ["Si", 0.5, 0.8333, 0.1682], ["Si", 0.5, 0.3333, 0.1682], ["Si", 0.6667, 0.6667, 0.1682], ["Si", 0.8333, 0.0, 0.1682], ["Si", 0.6667, 0.1667, 0.1682], ["Si", 0.8333, 0.5, 0.1682], ["Si", 0.0, 0.8333, 0.1682], ["Si", 0.0, 0.3333, 0.1682], ["C", 1.0, 0.5, 0.1821], ["C", 0.1667, 0.8333, 0.1821], ["C", 0.0, 0.0, 0.1821], ["C", 0.1667, 0.3333, 0.1821], ["C", 0.3333, 0.6667, 0.1821], ["C", 0.3333, 0.1667, 0.1821], ["C", 0.5, 0.5, 0.1821], ["C", 0.6667, 0.8333, 0.1821], ["C", 0.5, 1.0, 0.1821], ["C", 0.6667, 0.3333, 0.1821], ["C", 0.8333, 0.6667, 0.1821], ["C", 0.8333, 0.1667, 0.1821], ["Si", 1.0, 0.5, 0.2243], ["Si", 0.1667, 0.8333, 0.2243], ["Si", 0.0, 0.0, 0.2243], ["Si", 0.1667, 0.3333, 0.2243], ["Si", 0.3333, 0.6667, 0.2243], ["Si", 0.3333, 0.1667, 0.2243], ["Si", 0.5, 0.5, 0.2243], ["Si", 0.6667, 0.8333, 0.2243], ["Si", 0.5, 1.0, 0.2243], ["Si", 0.6667, 0.3333, 0.2243], ["Si", 0.8333, 0.6667, 0.2243], ["Si", 0.8333, 0.1667, 0.2243], ["C", 0.1667, 0.6667, 0.2383], ["C", 0.3333, 0.0, 0.2383], ["C", 0.1667, 0.1667, 0.2383], ["C", 0.3333, 0.5, 0.2383], ["C", 0.5, 0.8333, 0.2383], ["C", 0.5, 0.3333, 0.2383], ["C", 0.6667, 0.6667, 0.2383], ["C", 0.8333, 0.0, 0.2383], ["C", 0.6667, 0.1667, 0.2383], ["C", 0.8333, 0.5, 0.2383], ["C", 0.0, 0.8333, 0.2383], ["C", 0.0, 0.3333, 0.2383], ["H", 0.1667, 0.6667, 0.2621], ["H", 0.3333, 0.0, 0.2621], ["H", 0.1667, 0.1667, 0.2621], ["H", 0.3333, 0.5, 0.2621], ["H", 0.5, 0.8333, 0.2621], ["H", 0.5, 0.3333, 0.2621], ["H", 0.6667, 0.6667, 0.2621], ["H", 0.8333, 0.0, 0.2621], ["H", 0.6667, 0.1667, 0.2621], ["H", 0.8333, 0.5, 0.2621], ["H", 0.0, 0.8333, 0.2621], ["H", 0.0, 0.3333, 0.2621], ["O", 0.3281, 0.1606, 0.9631], ["O", 0.8075, 0.8905, 0.9052], ["O", 0.6361, 0.9709, 0.9095], ["B", 0.1957, 0.1749, 0.7834], ["Hf", 0.1433, 0.6669, 0.7545], ["Hf", 0.1432, 0.5092, 0.6822], ["O", 0.1817, 0.1962, 0.6908], ["O", 0.6576, 0.5057, 0.6883], ["B", 0.5279, 0.6095, 0.8851], ["B", 0.7707, 0.6475, 0.8697], ["Hf", 0.7325, 0.7215, 0.6766], ["O", 0.2908, 0.2495, 0.7597], ["O", 0.166, 0.8353, 0.9634], ["O", 0.4957, 0.6632, 0.9092], ["O", 0.1918, 0.0605, 0.7974], ["O", 0.4445, 0.1576, 0.8022], ["O", 0.933, 0.5498, 0.7414], ["O", 0.3234, 0.6939, 0.6479], ["O", 0.7525, 0.5746, 0.8435], ["Hf", 0.1428, 0.2758, 0.7273], ["B", 0.7376, 0.6289, 0.8169], ["O", 0.9811, 0.4079, 0.9107], ["O", 0.8444, 0.682, 0.6456], ["B", 0.9298, 0.8845, 0.8946], ["B", 0.7708, 0.0013, 0.9012], ["B", 0.8818, 0.0422, 0.6591], ["O", 0.0798, 0.8094, 0.7598], ["O", 0.8985, 0.7656, 0.8766], ["O", 0.7243, 0.7509, 0.8189], ["O", 0.8232, 0.1717, 0.9629], ["O", 0.8908, 0.3135, 0.7804], ["O", 0.1455, 0.5665, 0.8616], ["Hf", 0.6597, 0.6735, 0.94], ["Hf", 0.166, 0.4908, 0.9377], ["B", 0.7032, 0.8181, 0.7948], ["O", 0.1763, 0.3237, 0.6477], ["O", 0.1888, 0.4719, 0.7569], ["O", 0.1011, 0.5968, 0.7988], ["Hf", 0.7679, 0.9553, 0.728], ["O", 0.8691, 0.129, 0.8882], ["B", 0.2474, 0.3051, 0.8839], ["O", 0.9717, 0.1016, 0.7389], ["O", 0.6483, 0.822, 0.9632], ["O", 0.2009, 0.8309, 0.6466], ["O", 0.3577, 0.783, 0.7806], ["O", 0.9328, 0.3168, 0.8308], ["O", 0.657, 0.5991, 0.8905], ["Hf", 0.4695, 0.1705, 0.8912], ["O", 0.3173, 0.5498, 0.8173], ["O", 0.0217, 0.9991, 0.9635], ["O", 0.9959, 0.4844, 0.9634], ["Hf", 0.1183, 0.4084, 0.7982], ["O", 0.2926, 0.4681, 0.6996], ["O", 0.3468, 0.264, 0.8906], ["O", 0.5441, 0.8428, 0.747], ["O", 0.8207, 0.6745, 0.9625], ["O", 0.5332, 0.5, 0.6461], ["Hf", 0.444, 0.8562, 0.9296], ["O", 0.5167, 0.1383, 0.851], ["B", 0.2488, 0.6739, 0.8799], ["O", 0.8334, 0.9775, 0.6857], ["O", 0.689, 0.2394, 0.8115], ["O", 0.9802, 0.0121, 0.6448], ["Hf", 0.8036, 0.3129, 0.9386], ["Hf", 0.8729, 0.7039, 0.7531], ["B", 0.221, 0.2316, 0.6622], ["O", 0.3295, 0.6699, 0.9624], ["O", 0.6611, 0.2794, 0.9063], ["O", 0.5047, 0.538, 0.7508], ["Hf", 0.5145, 0.3887, 0.7731], ["Hf", 0.0183, 0.3247, 0.8739], ["O", 0.4946, 0.9815, 0.9642], ["O", 0.843, 0.7764, 0.7165], ["O", 0.5842, 0.7441, 0.701], ["O", 0.6804, 0.3475, 0.965], ["B", 0.5015, 0.8334, 0.7753], ["O", 0.1687, 0.3496, 0.9648], ["O", 0.1058, 0.2215, 0.7924], ["O", 0.6691, 0.8145, 0.6442], ["O", 0.3614, 0.7879, 0.8654], ["O", 0.3041, 0.1865, 0.6466], ["O", 0.0656, 0.9748, 0.9023], ["O", 0.0045, 0.3605, 0.71], ["O", 0.1716, 0.2805, 0.8575], ["B", 0.5524, 0.1769, 0.8228], ["O", 0.2374, 0.6735, 0.7138], ["O", 0.46, 0.9556, 0.6468], ["O", 0.2026, 0.3769, 0.9037], ["O", 0.4633, 0.4385, 0.8145], ["B", 0.8315, 0.2872, 0.8088], ["O", 0.6406, 0.3361, 0.7502], ["Hf", 0.8086, 0.3175, 0.739], ["B", 0.3007, 0.0402, 0.8067], ["B", 0.4158, 0.5142, 0.8301], ["O", 0.5941, 0.8533, 0.7988], ["O", 0.5123, 0.5149, 0.9632], ["B", 0.612, 0.4441, 0.6616], ["O", 0.8439, 0.1377, 0.6469], ["O", 0.7372, 0.569, 0.7897], ["O", 0.2747, 0.9168, 0.8199], ["O", 0.4578, 0.5669, 0.8589], ["O", 0.2458, 0.6781, 0.9102], ["O", 0.7255, 0.1154, 0.7292], ["O", 0.7798, 0.8402, 0.7693], ["B", 0.3294, 0.8315, 0.65], ["Hf", 0.2738, 0.7325, 0.8247], ["O", 0.6473, 0.3496, 0.6478], ["Hf", 0.4228, 0.6339, 0.7261], ["Hf", 0.1784, 0.9965, 0.9403], ["O", 0.0194, 0.4968, 0.6476], ["O", 0.3605, 0.988, 0.9138]]}, "definitions": "The barrier for holes is the channel's valence edge less the insulator's, and that for electrons is the insulator's conduction edge less the channel's. By our own rule, the glass's valence edge passes over one filled level for every 20 anions, which in oxides usually puts it 0.2 to 0.7 eV under the highest, and with nitrogen can put it further. Its conduction edge passes over up to as many empty levels that are spread over fewer than ten atoms.", "run_times": ["r²SCAN and HSE06 on the channel's crystal (8 atoms): 8 s on 16 vCPUs (Intel Xeon).", "melt, quench and vibrations of the glass with PET-MAD, 6 runs (110 atoms): 899 to 1,088 s each on 4 vCPUs (Intel Xeon).", "r²SCAN relaxation of the glass in the DFT code, 6 runs (110 atoms): 247 to 1,365 s each on 16 vCPUs (AMD EPYC, Intel Xeon).", "levels of the glass in the DFT code, once with HSE06 and twice with dielectric-dependent PBE0, 6 runs (110 atoms): 320 to 625 s each on 16 vCPUs (AMD EPYC, Intel Xeon).", "melt and quench of the insulator on the channel with PET-MAD, 10 runs (279 atoms): 681 to 1,818 s each on 16 vCPUs (AMD EPYC, Intel Xeon).", "r²SCAN relaxation of the stack in the DFT code, 10 runs (375 atoms): 219 to 516 s each on 16 vCPUs (AMD EPYC)."]}